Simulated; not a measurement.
{"formula": "AlTe", "space_group": "R-3m", "property": "band gap under pressure", "method": {"name": "r²SCAN+rVV10, from cells of slightly less and more volume with the shape and atoms relaxed, at 0 K", "program": "dft", "known_error": "In our tests of r²SCAN on nine mostly stiff crystals without moments, the gap's dE/d ln V was on average 1.0 eV from the measured one and its dE/dP 7 meV per GPa, though a soft crystal's error per GPa can be many times that."}, "notes": ["Its molecules, chains or layers are only weakly bound to one another, so the modulus, and any slope per GPa, is rough.", "The slopes leave out spin–orbit coupling, which can change them.", "The remaining notes are on the crystal's structure and ground state.", "The gap in r²SCAN+rVV10 is typically 20 to 30% too narrow, by our tests."], "caution": "Some of these results are doubtful; see the notes after them.", "values": {"gap_slope_with_pressure_meV_per_GPa": -231, "gap_slope_with_log_volume_eV": 5.17, "least_direct_gap_slope_with_log_volume_eV": -0.64, "hydrostatic_bulk_modulus_GPa": 22.4}, "structure": {"cell": {"a": 4.095, "c": 25.921}, "sites": [["Al", "6c", 0, 0, 0.0492], ["Te", "6c", 0, 0, 0.2356]], "relaxed_in": "r²SCAN+rVV10", "starting_structure": "a calculated one from the Alexandria database"}, "ground_state": {"method": "r²SCAN+rVV10", "program": "dft", "energy_above_hull_meV_per_atom": 4, "band_gap_eV": 1.23, "band_gap_with_spin_orbit_eV": 1.15, "magnetic_order": "none"}, "notes_on_the_results": {"notes": ["With 2% less and more volume (steps of 0.02 in ln V), and the shape and atoms relaxed, the pressure changes by +0.50 and −0.40 GPa, which is a bulk modulus of 22.4 GPa. Each 1% of volume changes a by 0.18% and c by 0.64%.", "The r²SCAN+rVV10 gap changes by −105 meV when squeezed and by +102 meV when stretched, so dE/d ln V is 5.17 eV and dE/dP is −230.6 meV per GPa.", "The least direct gap changes by +12 meV when squeezed and by −14 meV when stretched, so its dE/d ln V is −0.64 eV and its dE/dP is 28.6 meV per GPa.", "A slope of under 1 eV in the volume is within the method's error, so even its sign is unsure.", "The remaining notes are on the crystal's structure and ground state.", "The crystal's relaxation began in space group C2/m with 4 atoms in the primitive cell, and ended within 0.03 Å of the higher symmetry of space group R-3m."]}, "run_times": {"this_property": ["r²SCAN+rVV10 relaxation in a fixed cell, 9 runs (4 atoms, 288 k-points): from 4 s (1 step) to 16 s (4 steps) on 16 vCPUs, summing to 78 s.", "r²SCAN+rVV10 single point with band energies, 3 runs (4 atoms, 72 k-points): from 8 s (bands at 79 k-points) to 8 s (bands at 65 k-points) on 4 vCPUs (Intel Xeon), summing to 24 s.", "Together these used 22 vCPU-minutes."]}}